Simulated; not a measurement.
{"property": "migration barrier of a dopant or an impurity", "host": "WS2", "host_structure": "bulk 2H", "guest": "Co", "defect": "interstitial Co", "charge": 1, "unpaired_electrons": 2, "choice_of_charge": "A rough first look in r²SCAN tried the charges +3, +2, +1 and 0, and set aside +3, for which it had no lowest form that held its carriers. This one was taken as the lowest of the rest over part of the gap. It needn't be the stable one at a given Fermi level.", "definition": "The highest point of the lowest path that was found on which the guest can travel without end in at least one direction, counted from the defect's lowest form (a form is a relaxed local minimum), at a fixed charge and spin. As for diffusion in equilibrium, the path needn't pass through that form, though a guest that starts there has to get out of it first. The guest may take a host atom's site while that atom stays beside it (within 3.3 Å for the lowest form, unless the path has a lower one, and about 4.7 Å on the way, or 0.3 Å more in the larger cell). It leaves out the energy to form the defect, and any trapping at others.", "method": "Plane-wave PAW DFT in our DFT code, on the host's measured lattice (Schutte et al., 1987, doi:10.1016/0022-4596(87)90057-0), with the supercell fixed and all atoms free, but for one far atom in each layer, whose two coordinates along the layer were fixed to keep the layers in register. Forms were relaxed from many starts and joined by climbing-image elastic bands, in r²SCAN at 420 eV, in 72 sites with one mean-value k-point. The search then went on from its low forms and hops in 192 sites with one mean-value k-point. In all it took 110 relaxations and 57 bands in r²SCAN. r²SCAN's barrier is from single points on the deciding structures, at 520 eV with 2×2×2 k-points. HSE06's adds to each of those the change from r²SCAN to HSE06 in the 72-site cell, where both relaxed the forms and the bands. HSE06 had no search of its own. The number of unpaired electrons was held, and a path on which it changes could be lower. A charged cell has a uniform background, and no correction, which would nearly cancel in a barrier. There is no zero-point, thermal, spin–orbit or added dispersion term.", "known_errors": "Against measured barriers of interstitials, r²SCAN missed 13 in covalent semiconductors, mostly silicon, by 0.11 eV on average (at worst 0.75 too low); 5 of H, Li and He in TiO₂, SnO₂ and In₂O₃ by 0.42 eV on average (at worst 1.15 too low); and 10 loosely measured ones, most in nitrides, by 0.43 eV on average (at worst 1.15 too low). HSE06 did about as well. None was of a halogen or in HfO₂, ZrO₂ or Al₂O₃, and a measured barrier can include trapping or be along a harder direction. The search can miss a lower form or path. A second one, with other random starts and twice the effort, moved 3 of 97 barriers by over 0.1 eV. VASP, on the same structures, came within 0.02 eV of 18 r²SCAN barriers of closed-shell defects in hosts with a gap, on average, and 0.11 at worst.", "migration_barrier_eV": {"r2SCAN": 0.54, "HSE06": 0.54}, "r2SCAN_barrier_is_for_travel": "within the (0 0 1) plane", "directions": {"about": "These are r²SCAN's as relaxed, and those by extent count from form A. Directions and planes are in the conventional cell, and stand for their equivalents, which together may span more dimensions than one path does. All but the lowest had a lighter search, and so are upper bounds.", "r2SCAN_barriers_by_extent_of_travel_eV": {"within the (0 0 1) plane": 0.54}}, "path": {"about": "Structures and energies here are r²SCAN's as relaxed, before the final single points, and energies count from form A. A letter stands for all of a form's copies by symmetry, and a hop may be taken either way. Up to five of the lowest forms are listed, with those on the path. Other atoms than those named may lie well off their sites.", "forms": {"A": {"r2SCAN_energy_eV": 0.0, "is": "Co between the sites. Nearest to the guest are 4 S at 2.11 to 2.23 Å."}, "B": {"r2SCAN_energy_eV": 0.04, "is": "Co between the sites. Nearest to the guest are 6 S at 2.38 to 2.39 Å."}, "C": {"r2SCAN_energy_eV": 5.35, "is": "Co 0.7 Å from a site of S, with a displaced S atom 1.9 Å from it. Nearest to the guest are 1 S at 1.87 Å and 3 W at 2.29 to 2.32 Å."}}, "hops": [{"hop": 1, "between": ["A", "B"], "largest_moves": "Co by 1.8 Å", "r2SCAN_energies_along_it_eV": [0.0, 0.18, 0.54, 0.17, 0.04], "is_the_highest": true, "its_moments_or_occupations_change_on_the_way": true}], "a_sequence_of_hops_that_repeats": [1, 1], "at_the_highest_saddle": "Nearest to the guest are 3 S at 2.13 to 2.15 Å."}, "other_spins_with_energies_over_this_lowest_form": [{"unpaired_electrons": 0, "is_a_closed_shell": true, "lowest_form_eV": {"r2SCAN_in_the_smaller_cell": 0.51}, "top_of_its_path_eV": {"r2SCAN_in_the_smaller_cell": 1.87}}], "r2SCAN_as_relaxed_by_sites_in_the_supercell_eV": {"72": 0.54, "192": 0.54, "72, for the larger cell's form and saddle": 0.54}, "structures": {"about": "The cells are the host's measured ones. The atoms are those within 4.5 Å of the guest, in Å from it, as r²SCAN relaxed them. The saddle needn't lie beside the lowest form.", "space_group": "P6_3/mmc (194)", "conventional_cell_ang": [[3.153, 0.0, 0.0], [-1.577, 2.731, 0.0], [0.0, 0.0, 12.323]], "supercell_ang": [[12.612, 0.0, 0.0], [-6.306, 10.922, 0.0], [0.0, 0.0, 24.646]], "lowest_form": ["Co 0.00 0.00 0.00", "S -0.11 0.11 2.10", "S 1.61 -0.87 -1.14", "S -1.70 -0.83 -1.13", "S -0.08 1.93 -1.12", "W -0.07 0.08 -2.71", "S 1.48 -2.62 2.00", "S 3.05 0.09 2.00", "S -1.67 -2.63 2.00", "S -0.06 -3.56 -1.12", "S 1.48 2.82 2.00", "S 3.09 1.90 -1.12", "S -3.24 0.09 2.00", "S -1.66 2.82 2.00", "S -3.23 1.91 -1.11", "W 1.50 -0.82 3.59", "W -1.70 -0.83 3.60", "W 1.51 -2.67 -2.70", "W -0.09 1.95 3.59", "W -1.65 -2.66 -2.68", "W 3.11 0.09 -2.71", "W 1.52 2.81 -2.68", "W -3.24 0.10 -2.69", "W -1.66 2.81 -2.68"], "highest_saddle": ["Co 0.00 0.00 0.00", "S 0.00 -0.94 -1.92", "S -1.69 0.02 1.34", "S 1.69 0.02 1.34", "S -1.56 1.78 -1.82", "S 1.57 1.78 -1.82", "W 0.00 -0.90 2.86", "S 0.00 2.71 1.31", "S 0.00 -2.73 1.28", "S -3.14 -0.93 -1.82", "S 3.15 -0.93 -1.82", "W -1.59 1.83 2.88", "W 1.59 1.83 2.88", "W -1.60 -0.02 -3.42", "W 1.60 -0.02 -3.42", "W 0.00 2.71 -3.39", "S -3.16 2.73 1.30", "S 3.16 2.73 1.30", "S -1.57 -3.66 -1.81", "S 1.58 -3.66 -1.81", "S -3.17 -2.74 1.30", "S 3.17 -2.74 1.30", "W 0.00 -2.79 -3.40", "W -3.19 -0.94 2.89", "W 3.19 -0.94 2.89"]}, "warnings_in_any_run_including_those_set_aside": {"cutoff_below_recommended": "The cutoff of 420 eV is below the recommended 500 eV.", "changed_orbitals": "An atom's p, d or f electrons moved to other orbitals or atoms between two SCF runs.", "changed_order": "The magnetic order differs from the initial order or from that of an earlier SCF run.", "neb_electronic_states": "The barrier may be based on energies from two different electronic states.", "neb_end_point": "The first end point has a residual force of 0.228 eV/Å, so the barrier from this end point is underestimated."}, "run_times": ["a first look at one charge, with several r²SCAN relaxations side by side, in our DFT code (73 atoms): 1,106 s on 16 vCPUs (AMD EPYC).", "a stretch of the search, which is many r²SCAN relaxations and elastic bands, in our DFT code, 4 runs (73 atoms): 1,041 to 6,822 s each on 16 vCPUs (AMD EPYC, Intel Xeon).", "r²SCAN single point, in our DFT code, 6 runs (73 atoms): 14 to 49 s each on 16 vCPUs (AMD EPYC, Intel Xeon).", "a stretch of the search, which is many r²SCAN relaxations and elastic bands, in our DFT code (193 atoms): 8,157 s on 32 vCPUs (AMD EPYC).", "r²SCAN single point, at the higher cutoff and on the finer mesh, in our DFT code, 3 runs (193 atoms): 653 to 719 s each on 16 vCPUs (AMD EPYC).", "relaxations in r²SCAN and then in HSE06, in our DFT code, 2 runs (73 atoms): 235 to 447 s each on 16 vCPUs (AMD EPYC).", "elastic bands in r²SCAN and then in HSE06, with their ends' relaxations, in our DFT code (73 atoms): 1,610 s on 16 vCPUs (AMD EPYC).", "HSE06 single point, in our DFT code (73 atoms): 251 s on 16 vCPUs (AMD EPYC)."]}